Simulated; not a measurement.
{"material": "amorphous Ge₂₁Te₆₅S₁₄", "family": "selector and phase-change alloys", "design": {"base": "Te", "second": "S", "second_percent": 14, "third": "Ge", "third_percent": 21, "fourth": null, "fourth_percent": 0}, "nominal_atomic_percent": {"Ge": 21.0, "S": 14.0, "Te": 65.0}, "method": "One cell of this glass, which learned potentials quenched from the melt and DFT then relaxed. One cell's values scatter about the glass's. The melts were cooled under a load, which was chosen to bring six trial glasses near their measured densities. So fast a quench leaves more disorder than a real glass has, and the composition may really crystallise or unmix. VASP then calculated the cells in r²SCAN+rVV10 at one k-point, without spin. A cell counts as relaxed if no force is over 0.15 eV/Å. A learned potential proposes how the ions follow a strain or a field, and directions in which it slides are pinned. That can leave one cell's modulus a fifth too high. The moduli are Voigt's averages, an upper bound. Neighbours are counted within 0.4 Å of the sum of their covalent radii but not across four-membered rings, and their means are over the atoms. The mean bond length averages each kind of bond's median. The formation energy is from the elements' crystals and molecules, whose runs had their own cutoff and k-meshes, with no correction. The electrons' responses are plain r²SCAN's. The spectrum is of independent electrons on a finer mesh, with the empty bands raised by HSE06's shift. Tauc's line is fitted where α is 100,000 to 400,000 per cm. The index is at 1550 nm, from that spectrum alone. The index leaves out the defects' absorption, below the Tauc gap or under 0.25 eV in r²SCAN. A nearly gapless cell's index can be a fifth from the others'.", "check_against_measurements": {"summary": "Against measurements on chalcogenide films and glasses, this method's mean error, and its root-mean-square error in a change, were: density 3% low and 4% (32 cases, and 1 with no value); Young's modulus 14% low and 20% (32 cases); index 7% high and 11% (18 cases); dielectric constant κ 4% high and 24% (8 cases, and 2 with no value); Tauc gap 22% low and 29% (27 cases). Over amorphous materials of all sorts, they were 1% high and 2% for 50 bond lengths, and 1% high and 13% for 53 coordination numbers. Between like materials the Tauc gap did no better than predicting no change. There were too few cases to judge dielectric constant κ. No formation energy or thermal conductivity was compared.", "properties": {"density": {"bar": "met", "least_change_taken_as_resolved": "10%"}, "Young's modulus": {"bar": "missed, with an error in a change of 20%, against a bar of 13% and 44% for predicting no change", "least_change_taken_as_resolved": "22%"}, "refractive index": {"bar": "missed, with an error in a change of 11%, against a bar of 3.5% and 22% for predicting no change", "least_change_taken_as_resolved": "13%"}, "mean bond length": {"bar": "missed, with an error in a change of 2.7% among films, against a bar of 2% and 22% for predicting no change", "least_change_taken_as_resolved": "4%"}, "mean coordination number": {"bar": "missed, with an error in a change of 13% (15% among films), against a bar of 10% and 69% for predicting no change", "least_change_taken_as_resolved": "17%"}}, "failed": {"Tauc gap, between like materials": "an error in a change of 29%, against a bar of 9% and 24% for predicting no change"}}, "atoms_in_the_cell": {"Ge": 21, "S": 14, "Te": 65}, "density_g_per_cm3": 4.983, "youngs_modulus_gpa": 18.519, "mean_coordination": 2.46, "mean_bond_length_angstrom": 2.609, "formation_energy_ev_per_atom": 0.004, "bulk_modulus_gpa": 15.088, "shear_modulus_gpa": 7.148, "failures": [], "structure_from_the_learned_potential": {"cubic_cell_side_angstrom": 15.019, "positions_angstrom": {"Ge": [[10.601, 12.453, 9.534], [11.237, 10.011, 1.146], [8.204, 4.565, 7.283], [0.065, 1.443, 1.925], [1.721, 10.616, 9.37], [4.301, 3.188, 12.906], [4.439, 10.558, 7.247], [9.976, 12.177, 6.011], [7.175, 9.278, 14.441], [1.486, 9.286, 5.934], [11.563, 6.029, 8.478], [14.039, 11.81, 0.604], [2.511, 14.523, 3.824], [3.436, 12.137, 3.982], [5.19, 3.238, 9.329], [7.981, 11.027, 11.483], [0.476, 11.335, 12.519], [3.829, 1.694, 6.61], [13.055, 2.849, 14.154], [13.329, 8.921, 13.786], [8.287, 4.459, 14.987]], "S": [[0.226, 12.964, 14.07], [11.208, 8.634, 14.371], [0.688, 12.277, 10.494], [3.853, 11.276, 9.293], [3.458, 8.613, 6.707], [11.846, 12.023, 0.271], [8.999, 12.813, 8.042], [13.515, 10.358, 12.123], [14.993, 1.941, 14.742], [2.002, 0.298, 1.775], [5.575, 1.456, 8.016], [0.572, 10.703, 7.436], [3.696, 12.387, 6.192], [14.637, 9.65, 0.447]], "Te": [[12.66, 4.321, 3.244], [2.024, 5.758, 14.396], [3.555, 14.633, 11.191], [9.542, 2.98, 13.244], [4.429, 4.417, 0.24], [10.611, 14.889, 5.512], [4.738, 0.761, 4.389], [1.684, 10.264, 3.502], [2.856, 4.078, 6.278], [14.167, 6.615, 12.949], [14.379, 0.595, 10.9], [5.854, 11.156, 3.279], [12.492, 0.222, 7.66], [0.267, 3.577, 3.416], [6.83, 0.604, 14.472], [3.353, 11.962, 0.309], [0.506, 14.981, 5.509], [6.006, 13.7, 1.412], [12.901, 8.186, 9.068], [8.812, 10.216, 2.042], [2.578, 9.933, 12.995], [6.953, 13.095, 10.239], [12.473, 9.036, 3.155], [10.189, 10.058, 10.526], [7.836, 3.191, 5.043], [1.771, 8.392, 10.744], [13.121, 2.978, 11.508], [8.119, 11.832, 13.961], [9.458, 2.898, 8.905], [6.869, 7.968, 5.181], [10.494, 5.105, 10.672], [9.725, 8.64, 4.205], [10.229, 14.412, 11.227], [2.742, 1.119, 13.254], [10.977, 1.615, 0.135], [12.719, 5.316, 14.98], [13.011, 15.016, 2.597], [0.226, 6.95, 8.37], [6.941, 10.021, 7.214], [12.799, 12.576, 8.164], [6.43, 2.542, 11.513], [3.63, 6.754, 3.146], [6.62, 5.984, 13.611], [2.549, 3.267, 9.609], [5.977, 5.476, 8.256], [9.556, 6.783, 6.99], [11.567, 3.312, 5.638], [8.347, 0.911, 6.857], [8.331, 14.421, 2.963], [4.782, 9.658, 0.834], [3.241, 5.194, 11.519], [7.04, 2.64, 1.396], [13.326, 4.307, 7.465], [7.223, 5.529, 3.25], [14.503, 12.68, 3.025], [12.672, 13.989, 12.341], [6.154, 9.168, 11.742], [3.884, 4.014, 3.657], [7.411, 12.856, 5.113], [5.502, 13.145, 12.627], [9.535, 5.918, 1.769], [1.239, 6.864, 1.883], [0.042, 7.148, 5.595], [8.287, 7.196, 11.501], [2.034, 0.192, 7.781]]}}, "structure_relaxed_by_dft": {"cubic_cell_side_angstrom": 15.069, "positions_angstrom": {"Ge": [[10.481, 12.36, 9.687], [11.357, 9.996, 0.995], [8.324, 4.469, 7.422], [0.078, 1.314, 1.751], [1.835, 10.742, 9.392], [3.969, 3.148, 12.9], [4.513, 10.607, 7.228], [9.836, 12.124, 6.079], [7.15, 9.3, 14.704], [1.495, 9.418, 5.964], [11.672, 6.029, 8.38], [14.166, 11.803, 0.538], [2.566, 14.608, 3.755], [3.53, 12.23, 3.97], [5.103, 3.443, 9.375], [7.94, 10.953, 11.731], [0.561, 11.421, 12.51], [3.807, 1.861, 6.601], [13.104, 2.864, 14.054], [13.492, 8.938, 13.702], [8.263, 4.476, 0.022]], "S": [[0.246, 13.034, 14.073], [11.354, 8.629, 14.265], [0.889, 12.444, 10.532], [4.007, 11.325, 9.295], [3.478, 8.699, 6.694], [11.97, 12.018, 0.167], [8.854, 12.649, 8.177], [13.689, 10.396, 12.044], [14.987, 1.762, 14.592], [2.047, 0.182, 1.644], [5.495, 1.63, 8.094], [0.647, 10.874, 7.475], [3.801, 12.467, 6.207], [14.762, 9.632, 0.365]], "Te": [[13.002, 4.334, 3.127], [1.893, 5.519, 14.623], [3.804, 14.786, 10.929], [9.437, 3.037, 13.239], [4.068, 3.865, 0.346], [10.644, 14.839, 5.753], [4.734, 0.886, 4.38], [1.722, 10.372, 3.529], [2.986, 4.318, 6.333], [14.329, 6.643, 12.832], [14.256, 0.458, 10.763], [5.95, 11.162, 3.29], [12.54, 0.078, 8.095], [0.523, 3.465, 3.089], [6.248, 0.835, 14.633], [3.231, 11.981, 0.491], [0.561, 15.025, 5.412], [5.972, 13.868, 1.534], [12.837, 8.319, 8.893], [8.978, 10.428, 1.96], [2.681, 10.065, 13.063], [6.958, 13.042, 10.431], [12.537, 8.993, 3.036], [10.118, 9.973, 10.726], [7.977, 2.924, 5.316], [1.866, 8.533, 10.757], [13.062, 2.926, 11.389], [7.999, 11.875, 14.198], [9.591, 2.923, 9.151], [6.814, 8.099, 4.877], [10.601, 5.217, 10.603], [9.807, 8.643, 4.031], [10.122, 14.324, 11.403], [2.377, 1.059, 12.779], [11.0, 1.691, 15.067], [12.783, 5.358, 14.826], [13.059, 15.005, 2.494], [0.188, 7.117, 8.432], [6.986, 9.838, 7.135], [12.745, 12.445, 8.424], [6.24, 2.722, 11.632], [3.863, 7.014, 3.143], [6.273, 5.889, 14.05], [2.475, 3.622, 9.511], [6.177, 5.605, 8.346], [9.714, 6.601, 6.785], [11.937, 3.173, 5.444], [8.41, 0.793, 7.106], [8.316, 14.608, 3.077], [4.7, 9.659, 0.944], [2.944, 5.318, 11.732], [7.229, 2.742, 1.704], [13.408, 4.198, 7.484], [7.445, 5.466, 3.344], [14.57, 12.675, 2.98], [12.629, 13.979, 12.396], [6.091, 9.07, 11.885], [4.381, 4.404, 3.881], [7.341, 12.987, 5.166], [5.453, 13.432, 12.761], [9.672, 5.997, 1.617], [1.412, 6.871, 2.014], [0.123, 7.217, 5.668], [7.949, 6.996, 11.977], [2.023, 0.323, 7.712]]}}, "run_times": ["melt and quench on a learned NEP in LAMMPS, and an anneal on PET-MAD-S 1.6, 6 runs (100 atoms): 758 to 999 s each on 4 vCPUs (AMD EPYC).", "r²SCAN+rVV10 relaxation in VASP, 6 runs (100 atoms): 791 to 1,543 s each on 16 vCPUs (AMD EPYC, Intel Xeon).", "r²SCAN response to a field in VASP, 2 runs (100 atoms): 1,945 to 5,964 s each on 16 vCPUs (AMD EPYC, Intel Xeon).", "r²SCAN+rVV10 force constants in VASP, 2 runs (100 atoms): 683 to 957 s each on 16 vCPUs (AMD EPYC, Intel Xeon).", "r²SCAN+rVV10 elastic constants in VASP, 6 runs (100 atoms): 761 to 2,133 s each on 16 vCPUs (AMD EPYC, Intel Xeon).", "HSE06 levels in VASP, 4 runs (100 atoms): 114 to 328 s each on 16 vCPUs (AMD EPYC, Intel Xeon).", "r²SCAN optical spectrum in VASP, 4 runs (100 atoms): 483 to 916 s each on 16 vCPUs (AMD EPYC, Intel Xeon).", "r²SCAN response to a field in VASP, with no result, 2 runs: 166 to 12,648 s each on 16 vCPUs (AMD EPYC)."]}